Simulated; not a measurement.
{"formula": "LiGaSe2", "space_group": "Pna2_1", "property": "relaxed structure and ground state", "method": {"name": "PBE0", "program": "dft", "in_general": "The crystal is relaxed with density functional theory in a plane-wave PAW code, using PBE0, a hybrid functional with a quarter of exact exchange, with spin. DFT starts from a learned potential's guess (PET-MAD or PET-OMat) where that lies near the starting structure, and from the starting structure too where the guess goes far. A few collinear magnetic orders are tried wherever a moment survives, and the relaxation keeps the starting symmetry unless such an order lowers it. All this is at 0 K, for perfectly ordered crystals, without zero-point energy, spin–orbit coupling, a Hubbard U or long-range dispersion forces. Here r²SCAN relaxes each crystal first and searches its magnetic orders. PBE0 then relaxes it again on a coarser k-mesh, and its energy is corrected to the usual mesh by the change that r²SCAN shows between the two. In HSE06, where we tested it, that leaves an error of about 2 meV per atom in an insulator, and up to 20 in a metal. Where both functionals give a crystal no moments and a gap of over 0.15 eV, and r²SCAN shows that the coarser mesh displaces its structure, that is corrected in the same way.", "caveats": ["PBE0 is meant for wide gaps. In our tests, those that it put under 5 eV were 0.5 eV too wide on average, though ZnO's and AgCl's were a little too narrow."]}, "values": {"volume_Å3_per_atom": 23.47, "density_g_per_cm3": 4.15, "formation_energy_eV_per_atom": -1.056, "band_gap_eV": 3.85, "least_direct_gap_eV": 3.85, "magnetic_order": "none"}, "structure": {"cell": {"a": 6.884, "b": 8.279, "c": 6.588}, "sites": [["Li", "4a", 0.0876, 0.122, 0], ["Ga", "4a", 0.0731, 0.6259, 0.0028], ["Se", "4a", 0.0668, 0.6187, 0.3704], ["Se", "4a", 0.0934, 0.1345, 0.3869]], "relaxed_in": "PBE0", "starting_structure": "a measured one from the Crystallography Open Database", "before_relaxation": {"space_group": "Pna2_1", "cell": {"a": 6.832, "b": 8.237, "c": 6.535}, "sites": [["Li", "4a", 0.09, 0.122, 0], ["Ga", "4a", 0.073, 0.6259, 0.0049], ["Se", "4a", 0.0661, 0.6186, 0.3727], ["Se", "4a", 0.0936, 0.1348, 0.3884]]}}, "measured": ["Measured at an unlisted temperature: a = 6.832 Å, b = 8.237 Å and c = 6.535 Å (Isaenko et al., Crystal Research and Technology 38, 379, 2003; COD 1531591). The relaxed volume is 2.1% larger. In the measured cell, the relaxed fractional coordinates put every atom within 0.02 Å of its measured place."], "notes_on_the_results": {"notes": ["Relaxed LiGaSe₂: space group Pna2_1, 16 atoms in the primitive cell, 23.47 Å³ per atom, 4.15 g/cm³", "Neighbours: Li has 4 Se at 2.53 to 2.57 Å [LiSe₄ tetrahedron, angles 107 to 113°]. Ga has 4 Se (2 at 2.41 and 2 at 2.42 Å) [GaSe₄ tetrahedron]. Se1 has 2 Ga at 2.41 and 2.42 Å and 2 Li at 2.53 and 2.54 Å. Se2 has 2 Ga at 2.41 and 2.42 Å and 2 Li at 2.55 and 2.57 Å. The shortest Li–Ga distance is 3.92 Å.", "Formation energy: −1.056 eV per atom, from bcc Li (space group Im-3m), α-Ga (space group Cmce) and trigonal Se (space group P3_121).", "Magnetism: no moments.", "r²SCAN had relaxed the crystal to 23.45 Å³ per atom.", "Band gap (PBE0): 3.85 eV, direct, at Γ. On this structure r²SCAN's gap is 2.72 eV, and direct. PBE0 is meant for wide gaps. In our tests, those that it put under 5 eV were 0.5 eV too wide on average, though ZnO's and AgCl's were a little too narrow."]}, "run_times": {"this_calculation": ["r²SCAN single point, 4 runs (16 atoms): from 23 s (3×3×3 k-mesh) to 62 s (36 k-points, spin-polarised) on 4 vCPUs (AMD EPYC), summing to 3.1 min.", "r²SCAN relaxation (16 atoms, 36 k-points, 4 steps): 9 s on 16 vCPUs (AMD EPYC).", "PBE0 relaxation (16 atoms, 3×3×3 k-mesh, 3 steps): 55 s on 16 vCPUs (AMD EPYC).", "r²SCAN single point with band energies (16 atoms, 36 k-points, bands at 66 k-points): 18 s on 16 vCPUs (AMD EPYC).", "r²SCAN single point with band energies (16 atoms, 36 k-points, bands at 4 k-points): 20 s on 4 vCPUs (AMD EPYC).", "PBE0 single point with band energies (16 atoms, 36 k-points, bands at 1 k-point): 47 s on 16 vCPUs (AMD EPYC).", "Together these used 48 vCPU-minutes."]}}